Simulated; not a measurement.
{"formula": "NiPS3", "space_group": "C2/m", "property": "the band gap as a Kohn–Sham gap plus an explicit derivative discontinuity", "method": {"name": "the GLLB-SC potential, starting from the crystal as relaxed in r²SCAN+rVV10", "program": "GPAW 26.7.0", "run_in": "GLLB-SC", "in_general": "Kuisma and colleagues' potential (2010) models exact exchange, and jumps when an electron is added. It runs self-consistently on the ground state's structure, in any antiferromagnetic order, without spin–orbit coupling. Against measured gaps (Tran and Blaha's list, 2017), at measured cells, ours err by 0.35 eV without bias for 29 common s–p semiconductors. They average 0.8 eV too high for 19 wide-gap insulators, and 0.9 too low for four copper(I) compounds. GPAW gives the levels and the discontinuity, and our own scripts find the band edges. Any check in JDFTx uses pseudopotentials from an atomic solver of our own, since it can't read GPAW's files.", "caveats": ["GLLB-SC is erratic for antiferromagnets. In our tests Fe₂O₃'s gap lay 2.8 eV over the measured one, and those of MnO, Cr₂O₃, CoO and NiO 0.3 to 1.3 under."]}, "notes": ["GLLB-SC is erratic for antiferromagnets. In our tests Fe₂O₃'s gap lay 2.8 eV over the measured one, and those of MnO, Cr₂O₃, CoO and NiO 0.3 to 1.3 under. Where a second program found a gap too, that differed from GPAW's by up to 0.9 eV."], "structure": {"cell": {"a": 5.806, "b": 10.053, "c": 6.628, "beta": 106.88}, "sites": [["Ni", "4g", 0, 0.1666, 0], ["P", "4i", 0.4424, 0, 0.8295], ["S", "4i", 0.2384, 0, 0.241], ["S", "8j", 0.2516, 0.3287, 0.2403]], "relaxed_in": "r²SCAN+rVV10", "starting_structure": "a calculated one from the Materials Project"}, "values": {"band_gap_in_GLLB-SC_in_eV": 2.21, "excess_of_the_least_direct_gap_over_the_band_gap_in_GLLB-SC_in_eV": 0.1}, "notes_on_the_results": {"notes": ["Band gap in GLLB-SC, by GPAW, on the structure and in the magnetic order that r²SCAN+rVV10 gave: 2.21 eV, indirect. The least direct gap is 2.30 eV. That is in the zone of the magnetic cell, which is twice as large as the crystal's primitive cell and folds its bands. It began from free atoms with the ground state's moments, so a shell that has a choice of orbitals may have filled others than the ground state's.", "The Kohn–Sham levels lie 1.60 eV apart, and the derivative discontinuity raises the empty ones by 0.60 eV.", "Band gap in r²SCAN+rVV10 itself, by our DFT code in the ground state: 1.54 eV, indirect.", "Moments within atomic spheres in GLLB-SC: Ni 1.37 μB (r²SCAN+rVV10 has 1.39)."], "on_the_method": {"caveats": ["The least direct gap is 2.30 eV. That is in the zone of the magnetic cell, which is twice as large as the crystal's primitive cell and folds its bands. It began from free atoms with the ground state's moments, so a shell that has a choice of orbitals may have filled others than the ground state's."]}}, "run_times": {"this_calculation": ["GPAW, GLLB-SC ground state and band-edge search (20 atoms, 24 k-points, spin-polarised): 29 min on 16 vCPUs (AMD EPYC)."]}}